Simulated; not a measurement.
{"formula": "Hf2C", "space_group": "Fd-3m", "property": "phonon-limited electrical resistivity", "method": {"name": "Harmonic phonons and their coupling to the electrons by linear response in r²SCAN, without spin–orbit coupling, and then the Boltzmann equation, whose result our own script scales to the converged plasma energy", "program": "dft", "known_error": "In our tests it gave 0.35 to 1.6 times the measured resistivities of 37 compounds, and typically 0.85 times."}, "notes": ["The mesh of phonons stands for a supercell 13 Å wide. The electrons' smearing of 0.4 eV, with which the phonons were calculated, can hide a weak charge-density wave. For the sums over the Fermi surface, the phonons and their coupling were interpolated onto a much denser mesh.", "The wire is a square one along an edge of the cubic cell, whose walls scatter every electron diffusely. Wires in other directions may differ: in our two tests on cubic metals, they gave up to 7% more in NiAl, and about twice as much in ReO₃.", "The mean free path isn't scaled to the converged plasma energy, and its convergence with the mesh for the Fermi surface wasn't checked. With an eighth of the points on the mesh for the Fermi surface, the resistivity comes out within 1%, and the wire's differs by under 1%. The full mesh's density of states is within 3% of the converged one. The phonons' own mesh wasn't refined.", "In our tests on 20 superconductors, λ in r²SCAN was typically 1.5 times the value inferred from experiment."], "structure": {"origin_choice": 2, "cell": {"a": 9.244}, "sites": [["Hf", "32e", 0.2445, 0.2445, 0.2445], ["C", "16c", 0, 0, 0]], "relaxed_in": "r²SCAN", "starting_structure": "a calculated one from the Alexandria database"}, "values": {"resistivity_300K_microohm_cm": 30, "resistivity_rise_300K_percent_per_K": 0.4, "resistivity_77K_microohm_cm": 4.4, "resistivity_of_8nm_wire_along_best_of_three_axes_300K_microohm_cm": 55, "current_weighted_mean_free_path_300K_nm": 11, "drude_lifetime_300K_fs": 20, "electronic_thermal_conductivity_by_wiedemann_franz_300K_W_per_m_K": 24, "plasma_energy_eV": 2.9, "root_mean_square_fermi_speed_1e6_m_per_s": 0.38, "states_of_both_spins_at_fermi_level_per_eV_per_atom": 0.35, "electron_phonon_coupling_lambda": 0.18, "transport_electron_phonon_coupling": 0.25, "phonon_energy_below_which_half_of_the_transport_coupling_lies_meV": 17, "phonon_energy_below_which_half_of_the_resistivity_at_77K_lies_meV": 16}, "ground_state": {"method": "r²SCAN", "program": "dft", "energy_above_hull_meV_per_atom": 8, "magnetic_order": "none"}, "notes_on_the_results": {"notes": ["In μΩ cm, the resistivity is 1207 times the transport coupling, λ_tr, over the square of the plasma energy in eV, times 0.88 for how fully 300 K excites the phonons, and times 0.93 for the rest: the current favours the states that scatter least, and the bands change within kT of the Fermi level. The rise with temperature and the value at 77 K are by Ziman's formula, which at 77 K lay 10 to 80% above the full Boltzmann equation in our tests."]}, "run_times": {"this_property": ["r²SCAN single point, 2 runs (12 atoms): 8 s (4×4×4 k-mesh) and 17 s (432 k-points) on 4 vCPUs (Intel Xeon).", "r²SCAN relaxation, 2 runs (12 atoms, 2 steps): 10 s (5×5×5 k-mesh) and 22 s (6×6×6 k-mesh) on 4 vCPUs (Intel Xeon).", "r²SCAN DFPT electron–phonon coupling with its ground state, Boltzmann resistivity and Eliashberg equations (12 atoms, 6×6×6 k-mesh, 2×2×2 q-mesh, 14×14×14 fine k- and q-mesh): 13 min on 60 vCPUs (Intel Xeon).", "Together these used 13 vCPU-hours."]}}